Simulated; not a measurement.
{"formula": "Mg3Rh3Ga2", "space_group": "Immm", "property": "plasma frequency and Fermi velocity", "method": {"name": "r²SCAN", "program": "The DFT code and BoltzTraP2 26.3.1", "known_error": "In our tests on 28 metals, its plasma frequencies missed the measured ones by 13% in the median and were mostly too high, most of all in the magnets Fe and FeSn, at 1.7 and 2.6 times the measured."}, "notes": ["BoltzTraP2 interpolated the bands from 1972 irreducible k-points. The sums over the Fermi surface are at 300 K, without spin–orbit coupling. The plasma frequency is Drude's, unscreened. All electrons are taken to have one mean free path λ, which isn't calculated. Correlations that make electrons heavier are left out."], "structure": {"cell": {"a": 3.363, "b": 4.171, "c": 17.114}, "sites": [["Mg", "2a", 0, 0, 0], ["Mg", "4j", 0.5, 0, 0.3818], ["Rh", "2c", 0.5, 0.5, 0], ["Rh", "4j", 0.5, 0, 0.1417], ["Ga", "4i", 0, 0, 0.2509]], "relaxed_in": "r²SCAN", "starting_structure": "a calculated one from the Alexandria database"}, "values": {"plasma_frequency_eV": 3.8, "rms_fermi_velocity_1e5_m_per_s": 6.28, "resistivity_times_mean_free_path_1e-16_ohm_m2": 22.6, "lowest_plasma_frequency_eV": 3.35, "highest_plasma_frequency_eV": 4.54, "resistivity_times_mean_free_path_along_best_axis_1e-16_ohm_m2": 17.5, "resistivity_times_mean_free_path_along_worst_axis_1e-16_ohm_m2": 26.4}, "ground_state": {"method": "r²SCAN", "program": "dft", "energy_above_hull_meV_per_atom": 90, "magnetic_order": "none"}, "notes_on_the_results": {"notes": ["The plasma frequency is 4.54 eV along b, 3.37 along c and 3.35 along a, with a root mean square of 3.80. On their own k-mesh, these sums have 0.21 states per eV and atom at the Fermi level.", "The resistivity times λ is 17.5 × 10⁻¹⁶ Ω m² along b, 26.3 along a and 26.4 along c, with a harmonic mean of 22.6."]}, "run_times": {"this_property": ["r²SCAN single point with band energies (8 atoms, 400 k-points, bands at 120 k-points): 15 s on 4 vCPUs (AMD EPYC).", "r²SCAN single point with band energies, 7 runs (8 atoms, 400 k-points): from 9 s (bands at 278 k-points) to 17 s (bands at 986 k-points) on 16 vCPUs (AMD EPYC), summing to 87 s.", "BoltzTraP2, band interpolation and Boltzmann transport, 4 runs (8 atoms, 6 bands): from 8 s (120 irreducible k-points) to 20 s (1,972 irreducible k-points) on 4 vCPUs (AMD EPYC), summing to 47 s.", "Together these used 27 vCPU-minutes."]}}